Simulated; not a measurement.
{"formula": "CaLa2S4", "space_group": "Pnma", "property": "band gap", "method": {"name": "HSE06, without phonons or spin–orbit coupling, but for the values that name the coupling", "program": "dft", "known_error": "In our tests on 150 semiconductors to which it gave 1 to 4 eV, HSE06 missed the measured gap by 0.3 eV on average, and was up to about 1 eV too narrow in ionic ones."}, "notes": ["Coordinates of k are in the reciprocal axes of the conventional cell."], "structure": {"cell": {"a": 13.599, "b": 4.075, "c": 13.496}, "sites": [["Ca", "4c", 0.1274, 0.25, 0.075], ["La", "4c", 0.3602, 0.25, 0.2917], ["La", "4c", 0.3878, 0.25, 0.9122], ["S", "4c", 0.02, 0.25, 0.8834], ["S", "4c", 0.2512, 0.25, 0.4744], ["S", "4c", 0.2774, 0.25, 0.7309], ["S", "4c", 0.4697, 0.25, 0.1122]], "relaxed_in": "r²SCAN+rVV10", "starting_structure": "a guess, made by putting other elements into another crystal's structure, and relaxing or resizing it with learned potentials"}, "values": {"band_gap_eV": 2.62, "gap_type": "direct", "valence_top_at": "Γ", "conduction_bottom_at": "Γ", "least_direct_gap_eV": 2.62, "band_gap_with_spin_orbit_eV": 2.61}, "measured": ["Measured on CaLa2S4 (Th3P4 type, I-43d): band gap 2.7 eV (powder)."], "ground_state": {"method": "r²SCAN+rVV10", "program": "dft", "energy_above_hull_meV_per_atom": 103, "band_gap_eV": 2.12, "magnetic_order": "none"}, "notes_on_the_results": {"notes": ["The valence bands are as high at a point near k = (0, 0.08, 0), to within 0.01 eV.", "The gap with spin–orbit coupling is HSE06's, less the 0.01 eV that the coupling takes from the gap in r²SCAN on this structure.", "The remaining notes are on the crystal's structure and ground state.", "Another structure of this formula, one from the Materials Project in space group I-42d, lies 97 meV per atom below the crystal."]}, "run_times": {"this_property": ["HSE06 single point with band energies (28 atoms, 12 k-points, bands at 5 k-points): 40 s on 32 vCPUs (Intel Xeon).", "r²SCAN single point (28 atoms, 12 k-points): 33 s on 4 vCPUs (Intel Xeon).", "r²SCAN single point (28 atoms, 48 k-points): 12 s on 16 vCPUs (Intel Xeon).", "r²SCAN single point with band energies, 2 runs (28 atoms, 12 k-points): 11 s (bands at 19 k-points) and 60 s (bands at 72 k-points) on 16 vCPUs.", "r²SCAN+SOC single point with band energies (28 atoms, 12 k-points, with a search for the band edges over many further k-points): 2.1 min on 16 vCPUs (Intel Xeon).", "Together these used 79 vCPU-minutes.", "Of these, the runs added for a study of the band edges with spin–orbit coupling (methods run: r²SCAN, r²SCAN+SOC) used 57 vCPU-minutes.", "A calculation may also rest on runs that weren't added for it."]}}